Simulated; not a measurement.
{"formula": "Ti2WZn", "space_group": "P4/mmm", "property": "electric field gradients and quadrupole couplings", "method": {"name": "r²SCAN", "program": "dft", "known_error": "In our tests on 74 crystals, 83 quadrupole couplings of various elements lay typically 10% from the measured ones, and within 25% four times in five, though small ones can be far off."}, "notes": ["The gradients are for atoms at rest. Vzz is the tensor's principal value of largest size. A coupling is the size of eQVzz/h, for the isotope's tabulated quadrupole moment Q (Stone, IAEA, INDC(NDS)-0833, 2021).", "Spin–orbit coupling is left out, which can move the gradients at and beside W. In our tests it moved some heavy elements' by next to nothing, and Bi's in Bi₂Se₃ by over half.", "We haven't compared a gradient at W with measurement, so the known error doesn't cover it."], "caution": "Some of these results are doubtful; see the notes after them.", "structure": {"cell": {"a": 3.214, "c": 6.107}, "sites": [["Ti", "2g", 0, 0, 0.24], ["W", "1c", 0.5, 0.5, 0], ["Zn", "1d", 0.5, 0.5, 0.5]], "relaxed_in": "r²SCAN", "starting_structure": "a calculated one from the Alexandria database"}, "values": {"sites": {"Ti": {"Vzz_1e21_V_per_m2": 1.17, "asymmetry": 0.0, "isotope": "49Ti", "quadrupole_coupling_size_MHz": 6.99, "highest_NQR_line_MHz": 1.5}, "W": {"Vzz_1e21_V_per_m2": 23.7, "asymmetry": 0.0}, "Zn": {"Vzz_1e21_V_per_m2": -2.97, "asymmetry": 0.0, "Vzz_axis": "along c (towards a neighbouring W)", "isotope": "67Zn", "quadrupole_coupling_size_MHz": 8.75, "highest_NQR_line_MHz": 2.63}}}, "ground_state": {"method": "r²SCAN", "program": "dft", "energy_above_hull_meV_per_atom": 20, "magnetic_order": "none"}, "notes_on_the_results": {"notes": ["At Ti and W, a coarser mesh of k-points may change the gradient by up to a quarter, or by 0.04 × 10²¹ V/m² where it is small."]}, "run_times": {"this_property": ["r²SCAN single point with electric field gradients (4 atoms, 16,250 k-points): 13 s on 16 vCPUs (AMD EPYC).", "r²SCAN single point with electric field gradients (4 atoms, 6,084 k-points): 24 s on 4 vCPUs (AMD EPYC).", "Together these used 5.1 vCPU-minutes."]}}